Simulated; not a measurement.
{"material": "amorphous SiO₂/largely crystalline HfO₂ with an oxide layer of 75% La and 25% B", "family": "dipole layers between amorphous silica and largely crystalline hafnia", "design": {"dopant": "B", "codopant": "La", "share": 75}, "added_cations_1e14_per_cm2": {"B": 1.81, "La": 5.44}, "method": "Learned potentials made this structure. NEP89 quenched the two films, and PET-MAD relaxed them, and then, with every mass set to 25 u, melted the middle of the stack at 5000 K, held it at 3200 K for 4.5 ps, cooled it to 1400 K in 9 ps and then to 100 K, and relaxed it. r²SCAN at 500 eV (PAW, Γ point, dipole correction) then relaxed it for up to 12 steps, towards 0.12 eV/Å. Atoms tagged 0 stayed where the potentials put them, and those tagged 2 moved as one body. The undoped stacks' and crystalline oxides' values were calculated beforehand in the DFT code, with the same PAW files. A threshold shift is the vacuum step of a blank, which is the same stack with a layer of HfO₂, less this stack's.", "check_against_measurements": "This method missed its check: for six elements, differences between mean shifts were 0.32 V off, where 0.25 was allowed and predicting no change gives 0.44. That supports a large change's direction, and not its size. The other quantities are unchecked.", "limits": "There is no silicon channel, gate metal or fixed charge, and the layer was put at the interface by hand. The potentials have no explicit long-range electrostatics. PET-MAD's energies favour large dipoles more than r²SCAN's do, so it probably exaggerates differences between layers. The slab's free faces can set its gap. The melt's height is fixed by an assumed volume for each oxide, which the added thickness mostly repeats.", "note": "This is one small glass. Its step scatters from glass to glass by 0.6 to 1.2 V, depending on the layer, so only the mean of many is a prediction. A state's shares are as the DFT code divides it among the atoms, and another division would give other shares.", "zero_of_the_shifts": "The blank only adds HfO₂ to HfO₂, which should shift nothing, yet its vacuum step lies 0.26 ± 0.05 V from that of the stack with no layer, for an unknown cause. So the zero of these shifts is unsure by about that much, and those from the blank were mostly more negative than the measured ones.", "threshold_shift_of_all_cells_V": {"mean": -0.609, "standard_error": 0.068, "cells": 127, "mean_from_the_stack_with_no_layer": -0.345}, "r2SCAN": {"vacuum_step_hafnia_less_silica_eV": -1.202, "slab_gap_eV": 4.288, "highest_filled_state_shares": {"O": 0.94, "Si": 0.02, "Hf": 0.01, "La": 0.04, "B": 0.0}, "lowest_empty_state_shares": {"O": 0.44, "Si": 0.0, "Hf": 0.4, "La": 0.15, "B": 0.0}, "threshold_shift_V": -0.726, "largest_force_left_eV_per_angstrom": 0.592, "dopants": {"B": {"effective_coordination_number": 2.88, "oxygen_bond_angstrom": 1.381, "share_of_its_oxygens_on_Si": 0.17, "share_of_its_oxygens_on_Hf": 0.5}, "La": {"effective_coordination_number": 5.35, "oxygen_bond_angstrom": 2.428, "share_of_its_oxygens_on_Si": 0.46, "share_of_its_oxygens_on_Hf": 0.5}}, "Si_O_Si_bridges": 42, "oxygens_on_one_Si": 12, "O_O_bonds": 0}, "structure_from_the_learned_potentials": {"cell_angstrom": [10.5, 10.5, 29.0], "elements": "O O O O Si O O Si Si Si O O Si O O O O Si Si O O O O O Si Si O Si O O O O O Si Si Si O Si Si Si Si O O O O O O Si O O O O O O O O O O Si Si Si O O Si O O Si O O O Si O O O O O Hf O O Hf O O O O Hf O O O O O O O Hf O Hf O Hf O O Hf O O Hf Hf Hf Hf O Hf Hf O O Hf O O Hf O O O O O O Hf Hf O Hf O O O O O Hf Hf Hf O O Hf O Hf O O Hf O O O O O O La La B O O O O O La O O O O La La B La", "tags": "10110100000110001001000101100101011111111000110110010101111011101001000121111222212212211111221112221112111221121212212121112112121222221221122211111111111111111111", "positions_angstrom": [[2.448, 6.585, 10.317], [8.428, 9.501, 7.319], [1.196, 2.47, 9.529], [0.008, 5.704, 10.459], [6.46, 1.243, 5.843], [0.678, 2.578, 17.836], [7.334, 5.438, 5.56], [0.918, 10.482, 6.357], [5.293, 10.36, 8.087], [8.407, 6.592, 6.018], [3.147, 2.494, 5.926], [10.138, 7.193, 12.782], [7.48, 8.095, 11.123], [2.041, 4.934, 5.896], [6.105, 4.55, 7.809], [6.341, 0.931, 7.435], [4.898, 10.313, 9.677], [0.314, 2.493, 8.17], [7.405, 8.448, 8.015], [2.217, 9.894, 9.847], [0.814, 1.424, 7.079], [8.409, 8.034, 5.188], [5.873, 8.886, 7.626], [4.687, 5.261, 9.999], [0.693, 5.272, 6.764], [3.548, 10.425, 10.632], [5.634, 1.561, 12.041], [3.574, 0.929, 5.971], [9.287, 2.164, 8.563], [5.455, 2.811, 9.642], [3.861, 0.274, 7.447], [3.257, 1.529, 10.828], [2.281, 0.068, 5.459], [0.785, 9.544, 9.186], [1.971, 9.328, 16.685], [9.548, 6.024, 11.738], [6.087, 8.286, 11.826], [1.012, 6.608, 9.559], [9.101, 1.301, 9.93], [9.27, 8.54, 13.22], [1.985, 2.544, 10.942], [7.872, 6.982, 7.51], [10.147, 10.115, 5.408], [5.003, 0.852, 5.173], [8.58, 9.127, 11.862], [0.364, 8.075, 9.685], [0.218, 3.897, 7.428], [6.441, 2.197, 10.796], [1.576, 2.28, 12.502], [9.927, 5.966, 5.993], [1.153, 6.205, 7.991], [3.713, 5.797, 12.542], [7.592, 0.254, 5.182], [2.261, 0.312, 16.164], [3.555, 4.084, 7.936], [7.5, 1.093, 10.165], [2.672, 4.008, 10.989], [7.343, 3.367, 11.513], [8.778, 3.117, 12.278], [6.264, 4.364, 6.178], [3.418, 5.458, 11.006], [10.099, 0.028, 9.718], [8.117, 6.593, 11.262], [4.898, 4.13, 8.85], [9.61, 2.178, 11.202], [6.743, 2.852, 5.728], [3.355, 4.049, 6.311], [9.43, 4.605, 12.487], [0.94, 9.397, 7.561], [4.732, 4.597, 5.622], [8.635, 9.6, 5.71], [7.548, 8.535, 9.586], [4.534, 9.467, 22.012], [0.678, 7.798, 19.861], [3.092, 0.726, 20.129], [5.654, 5.959, 18.028], [9.66, 4.277, 18.449], [7.303, 0.721, 23.772], [2.006, 9.465, 21.806], [0.763, 2.467, 23.394], [7.303, 7.723, 23.783], [0.363, 5.962, 18.142], [7.303, 4.216, 23.778], [4.86, 4.221, 23.82], [8.723, 9.618, 15.832], [4.86, 7.715, 23.823], [4.539, 2.469, 22.007], [5.856, 8.839, 17.808], [5.67, 2.735, 17.925], [8.348, 5.89, 18.195], [3.212, 4.109, 20.15], [4.642, 1.207, 14.668], [6.008, 2.468, 23.4], [9.782, 9.467, 22.015], [4.496, 4.258, 18.533], [8.842, 2.362, 13.679], [6.931, 2.372, 19.635], [4.861, 0.72, 23.823], [7.254, 5.976, 21.823], [6.007, 9.467, 23.404], [6.901, 10.249, 15.685], [3.178, 5.956, 18.295], [9.634, 0.841, 18.396], [0.758, 5.968, 23.396], [1.902, 2.414, 19.715], [1.868, 9.494, 19.696], [5.948, 0.604, 19.369], [3.42, 7.717, 22.291], [6.003, 5.968, 23.404], [8.445, 4.297, 20.162], [0.672, 4.146, 19.868], [8.667, 7.719, 22.305], [2.092, 8.171, 15.601], [7.253, 9.469, 21.818], [7.057, 5.933, 19.741], [4.537, 5.97, 22.004], [10.116, 4.221, 23.825], [8.536, 9.62, 18.16], [2.056, 7.721, 23.77], [5.873, 7.674, 20.062], [9.783, 5.971, 22.01], [1.715, 5.97, 19.692], [7.024, 9.444, 19.615], [5.889, 4.216, 19.987], [3.423, 4.219, 22.288], [3.121, 9.15, 17.969], [2.968, 2.836, 17.887], [2.01, 2.47, 21.806], [8.426, 7.702, 20.055], [2.057, 4.214, 23.763], [4.463, 7.605, 18.625], [3.425, 0.718, 22.289], [8.671, 4.22, 22.303], [10.116, 0.719, 23.823], [9.786, 2.471, 22.011], [0.762, 9.465, 23.396], [3.168, 7.791, 20.19], [8.674, 0.719, 22.3], [2.056, 0.716, 23.76], [1.881, 3.083, 15.726], [9.666, 7.614, 18.374], [2.007, 5.974, 21.81], [10.114, 7.716, 23.827], [7.259, 2.473, 21.817], [9.682, 0.775, 16.373], [8.372, 0.698, 20.16], [8.914, 7.752, 16.495], [6.049, 10.012, 13.373], [4.9, 0.597, 16.945], [1.842, 2.831, 17.023], [7.295, 4.91, 15.194], [10.044, 9.668, 14.105], [3.701, 9.75, 12.091], [7.969, 8.287, 14.177], [5.0, 8.201, 14.658], [6.636, 7.13, 15.866], [8.497, 2.499, 18.34], [9.406, 4.055, 16.276], [0.647, 9.264, 17.736], [0.638, 0.7, 19.708], [3.138, 7.887, 13.527], [0.37, 1.662, 14.568], [8.356, 4.442, 15.688], [3.96, 2.627, 13.302]]}, "structure_after_r2SCAN": {"cell_angstrom": [10.5, 10.5, 29.0], "elements": "O O O O Si O O Si Si Si O O Si O O O O Si Si O O O O O Si Si O Si O O O O O Si Si Si O Si Si Si Si O O O O O O Si O O O O O O O O O O Si Si Si O O Si O O Si O O O Si O O O O O Hf O O Hf O O O O Hf O O O O O O O Hf O Hf O Hf O O Hf O O Hf Hf Hf Hf O Hf Hf O O Hf O O Hf O O O O O O Hf Hf O Hf O O O O O Hf Hf Hf O O Hf O Hf O O Hf O O O O O O La La B O O O O O La O O O O La La B La", "tags": "10110100000110001001000101100101011111111000110110010101111011101001000121111222212212211111221112221112111221121212212121112112121222221221122211111111111111111111", "positions_angstrom": [[2.45, 6.55, 10.385], [8.428, 9.501, 7.319], [1.156, 2.389, 9.539], [-0.011, 5.631, 10.297], [6.46, 1.243, 5.843], [0.996, 2.217, 17.298], [7.334, 5.438, 5.56], [0.918, 10.482, 6.357], [5.293, 10.36, 8.087], [8.407, 6.592, 6.018], [3.147, 2.494, 5.926], [10.168, 7.17, 12.525], [7.374, 7.972, 11.055], [2.041, 4.934, 5.896], [6.105, 4.55, 7.809], [6.341, 0.931, 7.435], [4.913, 10.298, 9.674], [0.314, 2.493, 8.17], [7.405, 8.448, 8.015], [2.224, 9.89, 9.827], [0.814, 1.424, 7.079], [8.409, 8.034, 5.188], [5.873, 8.886, 7.626], [4.714, 5.28, 9.972], [0.693, 5.272, 6.764], [3.559, 10.397, 10.616], [5.688, 1.511, 11.997], [3.574, 0.929, 5.971], [9.287, 2.164, 8.563], [5.411, 2.785, 9.613], [3.861, 0.274, 7.447], [3.281, 1.495, 10.814], [2.281, 0.068, 5.459], [0.792, 9.53, 9.183], [2.053, 9.073, 16.343], [9.542, 5.99, 11.554], [5.974, 8.067, 11.761], [1.047, 6.595, 9.548], [9.076, 1.254, 9.902], [9.284, 8.476, 12.991], [2.007, 2.496, 10.906], [7.872, 6.982, 7.51], [10.147, 10.115, 5.408], [5.003, 0.852, 5.173], [8.443, 9.074, 11.737], [0.405, 8.06, 9.703], [0.218, 3.897, 7.428], [6.42, 2.156, 10.729], [1.548, 2.263, 12.439], [9.927, 5.966, 5.993], [1.153, 6.205, 7.991], [3.786, 5.528, 12.518], [7.592, 0.254, 5.182], [2.315, 0.065, 15.844], [3.555, 4.084, 7.936], [7.47, 1.068, 10.071], [2.655, 3.963, 10.825], [7.321, 3.372, 11.392], [8.724, 3.164, 12.172], [6.264, 4.364, 6.178], [3.433, 5.364, 10.969], [10.083, -0.008, 9.708], [8.075, 6.497, 11.133], [4.898, 4.13, 8.85], [9.508, 2.023, 11.302], [6.743, 2.852, 5.728], [3.355, 4.049, 6.311], [9.46, 4.588, 12.337], [0.94, 9.397, 7.561], [4.732, 4.597, 5.622], [8.635, 9.6, 5.71], [7.485, 8.52, 9.569], [4.744, 9.074, 21.586], [0.889, 7.384, 19.425], [3.326, 0.329, 19.684], [5.866, 5.591, 17.611], [9.831, 3.888, 17.87], [7.513, 0.328, 23.346], [2.215, 9.072, 21.38], [0.973, 2.075, 22.968], [7.513, 7.33, 23.358], [0.56, 5.578, 17.673], [7.513, 3.823, 23.352], [5.07, 3.828, 23.395], [8.735, 9.347, 15.6], [5.07, 7.322, 23.397], [4.748, 2.077, 21.581], [6.055, 8.545, 17.501], [5.957, 2.409, 17.566], [8.531, 5.513, 17.718], [3.406, 3.732, 19.738], [4.734, 0.99, 14.529], [6.218, 2.075, 22.975], [9.992, 9.074, 21.589], [4.739, 3.898, 18.159], [8.754, 2.635, 13.734], [7.186, 2.044, 19.24], [5.071, 0.327, 23.397], [7.464, 5.583, 21.397], [6.217, 9.074, 22.978], [7.008, 10.19, 15.438], [3.38, 5.562, 17.873], [9.851, 0.394, 18.107], [0.968, 5.575, 22.971], [2.12, 2.037, 19.293], [2.073, 9.107, 19.301], [6.178, 0.276, 19.061], [3.63, 7.325, 21.866], [6.212, 5.576, 22.978], [8.646, 3.924, 19.698], [0.859, 3.729, 19.351], [8.877, 7.326, 21.88], [2.034, 7.931, 15.254], [7.463, 9.076, 21.393], [7.273, 5.559, 19.319], [4.747, 5.577, 21.578], [10.325, 3.829, 23.399], [8.697, 9.229, 17.806], [2.266, 7.328, 23.344], [6.049, 7.262, 19.658], [9.993, 5.578, 21.585], [1.901, 5.552, 19.24], [7.179, 9.058, 19.233], [6.082, 3.871, 19.632], [3.633, 3.826, 21.863], [3.265, 8.786, 17.531], [3.294, 2.411, 17.5], [2.22, 2.077, 21.38], [8.62, 7.295, 19.636], [2.266, 3.822, 23.337], [4.665, 7.246, 18.182], [3.635, 0.325, 21.863], [8.881, 3.827, 21.878], [10.326, 0.326, 23.398], [9.996, 2.079, 21.585], [0.972, 9.072, 22.97], [3.387, 7.428, 19.753], [8.883, 0.326, 21.875], [2.266, 0.323, 23.334], [2.334, 2.806, 15.319], [9.86, 7.206, 17.957], [2.217, 5.581, 21.384], [10.324, 7.323, 23.402], [7.468, 2.081, 21.391], [9.787, 0.437, 16.1], [8.593, 0.3, 19.78], [9.127, 7.427, 16.105], [6.07, 9.897, 13.254], [5.046, 0.276, 16.745], [2.204, 2.471, 16.612], [7.419, 4.348, 14.844], [10.028, 9.617, 13.846], [3.723, 9.701, 12.055], [8.022, 8.102, 13.964], [5.153, 7.852, 14.619], [6.972, 6.496, 15.46], [8.777, 2.088, 17.981], [9.54, 3.488, 15.746], [0.785, 9.025, 17.459], [0.869, 0.369, 19.386], [3.348, 7.666, 13.375], [0.477, 1.506, 14.513], [8.508, 3.557, 14.864], [3.964, 2.551, 13.346]]}, "run_times": ["melt and quench of 2 cells with the learned potential PET-MAD, 64 runs (164 atoms): 2,073 to 5,187 s each on 4 vCPUs (AMD EPYC, Intel Xeon).", "r²SCAN relaxation, 127 runs (164 atoms): 141 to 1,256 s each on 16 vCPUs (AMD EPYC, Intel Xeon).", "HSE06 single point, 4 runs (164 atoms): 614 to 1,033 s each on 16 vCPUs (Intel Xeon)."]}